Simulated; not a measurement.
{"material": "amorphous SiO₂/largely crystalline HfO₂ with an oxide layer of 75% Gd and 25% Sr", "family": "dipole layers between amorphous silica and largely crystalline hafnia", "design": {"dopant": "Sr", "codopant": "Gd", "share": 75}, "added_cations_1e14_per_cm2": {"Gd": 5.44, "Sr": 1.81}, "method": "Learned potentials made this structure. NEP89 quenched the two films, and PET-MAD relaxed them, and then, with every mass set to 25 u, melted the middle of the stack at 5000 K, held it at 3200 K for 4.5 ps, cooled it to 1400 K in 9 ps and then to 100 K, and relaxed it. r²SCAN in VASP at 420 eV (PAW, Γ point, dipole correction) then relaxed it for up to 12 steps, towards 0.12 eV/Å. Atoms tagged 0 stayed where the potentials put them, and those tagged 2 moved as one body. A threshold shift is the vacuum step of a blank, which is the same stack with a layer of HfO₂, less this stack's. The learned potential is poor for open 4f shells, so it melted Y in place of Gd, and only the DFT relaxation tells the two apart. There Gd is trivalent, with its 4f electrons held in the core, so their levels are left out of the gap. Our DFT code has no PAW file of Eu, Gd or Yb with 4f in the core, so VASP calculated these cells. The undoped ones are our DFT code's.", "check_against_measurements": "This method missed its check: for six elements, differences between mean shifts were 0.32 V off, where 0.25 was allowed and predicting no change gives 0.44. That supports a large change's direction, and not its size. The other quantities are unchecked. Measured with Gd alone, in other stacks: about −0.35 V from a cap of unknown dose, though +0.11 V without the gate's silicon overlayer (Caraveo-Frescas et al., Applied Physics Letters, 2012). Measured with Sr alone, in other stacks: the most negative of five caps of unknown dose (Kirsch et al., Applied Physics Letters, 2008), whose shifts were 0.25 to 0.6 V in size (Sivasubramani et al., VLSI Symposium 2007).", "limits": "There is no silicon channel, gate metal or fixed charge, and the layer was put at the interface by hand. The potentials have no explicit long-range electrostatics. PET-MAD's energies favour large dipoles more than r²SCAN's do, so it probably exaggerates differences between layers. The slab's free faces can set its gap. The melt's height is fixed by an assumed volume for each oxide, which the added thickness mostly repeats.", "note": "This is one small glass. Its step scatters from glass to glass by 0.6 to 1.2 V, depending on the layer, so only the mean of many is a prediction. A state's shares are of its weight inside VASP's PAW spheres, and another division would give other shares.", "zero_of_the_shifts": "The blank only adds HfO₂ to HfO₂, which should shift nothing, yet its vacuum step lies 0.26 ± 0.05 V from that of the stack with no layer, for an unknown cause. So the zero of these shifts is unsure by about that much, and those from the blank were mostly more negative than the measured ones.", "threshold_shift_of_all_cells_V": {"mean": -0.618, "standard_error": 0.074, "cells": 128, "mean_from_the_stack_with_no_layer": -0.353}, "r2SCAN": {"vacuum_step_hafnia_less_silica_eV": -1.698, "slab_gap_eV": 3.993, "highest_filled_state_shares": {"O": 0.93, "Si": 0.0, "Hf": 0.02, "Gd": 0.05, "Sr": 0.0}, "lowest_empty_state_shares": {"O": 0.16, "Si": 0.0, "Hf": 0.84, "Gd": 0.0, "Sr": 0.0}, "threshold_shift_V": 0.682, "largest_force_left_eV_per_angstrom": 0.046, "dopants": {"Gd": {"effective_coordination_number": 5.11, "oxygen_bond_angstrom": 2.273, "share_of_its_oxygens_on_Si": 0.52, "share_of_its_oxygens_on_Hf": 0.33}, "Sr": {"effective_coordination_number": 5.63, "oxygen_bond_angstrom": 2.57, "share_of_its_oxygens_on_Si": 0.55, "share_of_its_oxygens_on_Hf": 0.45}}, "Si_O_Si_bridges": 42, "oxygens_on_one_Si": 12, "O_O_bonds": 0}, "structure_from_the_learned_potentials": {"cell_angstrom": [10.5, 10.5, 29.0], "elements": "O Si O O O Si Si Si Si O O Si O O O O Si O O O O O O Si O Si O O O O O Si O O O O Si O O Si O O Si O Si Si O O O Si Si Si Si O Si Si O Si O O O Si Si O O O O O O O O O O Hf O O O Hf Hf Hf O O O Hf O O O O Hf Hf Hf Hf O Hf Hf O O O O O Hf Hf O O O Hf Hf Hf O O O O O O O Hf O O O O O O O Hf O O Hf Hf Hf O O Hf O O O O Hf O O O O O O Hf O Gd O O O O O O Sr Gd O Gd O Gd Gd O Gd Sr O", "tags": "1001110111111100000110001101011101111010101110000101000111010000011100012222111221212111111121221122212122212222111211122112121221112211221122121111111111111111111", "positions_angstrom": [[4.025, 0.826, 11.884], [4.524, 10.298, 5.712], [1.972, 4.996, 6.258], [3.094, 10.376, 9.687], [2.104, 4.336, 10.669], [4.529, 2.382, 11.955], [3.104, 3.962, 6.828], [9.848, 6.111, 13.09], [6.146, 8.862, 10.816], [0.999, 8.152, 10.289], [10.311, 4.788, 12.396], [1.541, 7.973, 11.796], [1.51, 1.403, 11.527], [7.528, 3.177, 10.501], [4.598, 0.019, 7.35], [3.506, 0.895, 5.049], [0.924, 6.164, 6.723], [7.426, 4.479, 6.105], [9.435, 8.549, 8.422], [9.608, 5.969, 14.697], [6.739, 10.217, 11.464], [1.912, 10.171, 6.654], [0.801, 6.593, 8.293], [9.848, 1.529, 6.056], [4.359, 5.716, 10.533], [8.127, 6.712, 10.872], [3.828, 8.836, 5.488], [8.574, 1.465, 12.061], [4.62, 3.964, 6.161], [3.705, 3.176, 13.103], [2.815, 7.055, 12.098], [10.429, 7.523, 9.25], [3.237, 8.404, 8.007], [6.062, 2.227, 12.469], [4.9, 5.862, 13.268], [5.262, 7.947, 11.797], [2.659, 0.305, 11.199], [7.57, 10.186, 7.305], [7.862, 3.619, 13.41], [2.565, 8.672, 6.532], [9.374, 9.58, 11.922], [9.697, 3.078, 6.463], [7.557, 2.775, 12.076], [7.5, 8.1, 10.411], [4.36, 6.564, 11.918], [2.15, 1.126, 5.932], [9.974, 0.565, 7.37], [9.91, 5.659, 6.34], [6.497, 2.114, 6.692], [3.508, 4.422, 9.944], [7.138, 0.727, 6.122], [8.331, 0.041, 11.219], [8.919, 4.444, 6.811], [8.658, 4.427, 8.43], [4.135, 9.626, 8.635], [7.332, 4.328, 9.375], [5.408, 9.134, 9.427], [7.531, 9.507, 16.384], [6.092, 4.233, 8.308], [2.02, 9.53, 12.111], [2.488, 2.455, 6.828], [8.942, 10.105, 8.188], [6.124, 3.7, 6.764], [1.508, 7.546, 6.049], [8.492, 1.073, 5.277], [7.11, 5.609, 10.324], [8.641, 0.264, 9.637], [9.534, 6.544, 10.151], [3.309, 4.565, 8.294], [6.03, 0.002, 5.176], [0.724, 1.404, 5.199], [4.397, 3.096, 10.483], [3.633, 2.784, 22.133], [5.383, 3.901, 22.414], [0.136, 5.311, 21.932], [5.376, 5.272, 23.883], [1.935, 6.622, 19.86], [7.259, 0.201, 19.814], [6.925, 5.774, 19.683], [7.136, 1.318, 23.524], [7.134, 0.061, 21.942], [5.175, 6.128, 16.159], [1.882, 0.022, 23.896], [5.358, 3.186, 18.14], [7.13, 8.035, 22.125], [4.912, 6.629, 19.268], [1.849, 9.359, 20.298], [7.723, 9.906, 17.986], [1.832, 8.151, 18.557], [3.596, 0.11, 19.787], [0.093, 5.498, 19.72], [1.876, 2.803, 18.484], [3.621, 5.312, 21.933], [8.752, 2.899, 18.669], [8.887, 3.9, 22.417], [8.88, 5.274, 23.884], [10.446, 1.684, 18.374], [5.327, 4.206, 20.212], [8.888, 0.022, 23.894], [5.384, 0.022, 23.897], [5.381, 9.152, 22.424], [3.524, 5.314, 19.856], [3.63, 0.06, 21.94], [5.455, 9.859, 20.279], [0.136, 2.785, 22.135], [3.627, 6.563, 23.518], [1.884, 3.902, 22.421], [0.116, 0.275, 19.834], [0.135, 0.062, 21.936], [0.129, 8.036, 22.128], [5.387, 2.465, 23.944], [1.876, 7.715, 23.948], [9.014, 4.111, 20.264], [3.633, 9.233, 18.368], [1.869, 1.324, 19.905], [3.634, 1.315, 23.524], [2.83, 7.331, 17.024], [6.84, 1.87, 18.711], [0.424, 7.403, 12.87], [1.886, 2.464, 23.951], [5.381, 7.712, 23.946], [0.099, 6.968, 18.097], [7.017, 7.307, 18.308], [7.128, 6.565, 23.513], [0.182, 4.215, 18.157], [7.126, 5.311, 21.928], [4.91, 7.6, 17.398], [8.881, 9.153, 22.42], [0.135, 1.314, 23.524], [8.861, 1.396, 20.164], [7.941, 0.284, 15.486], [8.909, 8.089, 18.452], [7.137, 2.786, 22.13], [8.877, 7.715, 23.945], [8.659, 8.312, 16.309], [1.807, 4.09, 20.263], [1.879, 9.153, 22.421], [3.629, 8.036, 22.134], [0.252, 9.528, 18.16], [4.027, 1.736, 18.67], [1.88, 5.273, 23.895], [8.884, 2.465, 23.951], [8.887, 9.321, 20.206], [0.129, 6.567, 23.518], [8.369, 6.637, 12.49], [10.461, 0.906, 16.236], [7.152, 4.396, 18.299], [1.912, 4.799, 14.609], [8.85, 2.804, 16.54], [3.48, 4.218, 18.15], [1.61, 2.439, 16.573], [6.062, 8.845, 16.146], [0.772, 7.626, 15.456], [0.192, 4.002, 15.62], [0.602, 9.901, 14.919], [1.51, 3.529, 12.528], [5.492, 3.118, 16.135], [7.29, 2.357, 15.115], [4.015, 4.616, 14.891], [8.832, 6.595, 19.899], [0.181, 0.351, 13.052], [7.023, 6.74, 14.69], [0.11, 2.214, 14.284]]}, "structure_after_r2SCAN": {"cell_angstrom": [10.5, 10.5, 29.0], "elements": "O Si O O O Si Si Si Si O O Si O O O O Si O O O O O O Si O Si O O O O O Si O O O O Si O O Si O O Si O Si Si O O O Si Si Si Si O Si Si O Si O O O Si Si O O O O O O O O O O Hf O O O Hf Hf Hf O O O Hf O O O O Hf Hf Hf Hf O Hf Hf O O O O O Hf Hf O O O Hf Hf Hf O O O O O O O Hf O O O O O O O Hf O O Hf Hf Hf O O Hf O O O O Hf O O O O O O Hf O Gd O O O O O O Sr Gd O Gd O Gd Gd O Gd Sr O", "tags": "1001110111111100000110001101011101111010101110000101000111010000011100012222111221212111111121221122212122212222111211122112121221112211221122121111111111111111111", "positions_angstrom": [[4.02, 0.943, 11.905], [4.524, 10.298, 5.712], [1.972, 4.996, 6.258], [3.149, 10.442, 9.67], [2.092, 4.559, 10.631], [4.505, 2.502, 12.002], [3.104, 3.962, 6.828], [9.801, 6.308, 13.012], [6.162, 8.896, 10.769], [1.008, 8.255, 10.214], [10.265, 4.928, 12.437], [1.558, 8.096, 11.714], [1.534, 1.527, 11.4], [7.48, 3.19, 10.438], [4.598, 0.019, 7.35], [3.506, 0.895, 5.049], [0.924, 6.164, 6.723], [7.426, 4.479, 6.105], [9.435, 8.549, 8.422], [9.507, 6.258, 14.61], [6.696, 10.279, 11.395], [1.912, 10.171, 6.654], [0.801, 6.593, 8.293], [9.848, 1.529, 6.056], [4.392, 5.823, 10.464], [8.123, 6.778, 10.783], [3.828, 8.836, 5.488], [8.534, 1.53, 12.002], [4.62, 3.964, 6.161], [3.679, 3.297, 13.142], [2.843, 7.199, 12.002], [10.446, 7.547, 9.228], [3.237, 8.404, 8.007], [6.056, 2.352, 12.492], [4.863, 5.936, 13.212], [5.339, 7.987, 11.805], [2.688, 0.421, 11.153], [7.57, 10.186, 7.305], [7.901, 3.786, 13.268], [2.565, 8.672, 6.532], [9.291, 9.623, 11.922], [9.697, 3.078, 6.463], [7.552, 2.857, 12.011], [7.511, 8.164, 10.306], [4.367, 6.647, 11.862], [2.15, 1.126, 5.932], [9.974, 0.565, 7.37], [9.91, 5.659, 6.34], [6.497, 2.114, 6.692], [3.508, 4.53, 9.928], [7.138, 0.727, 6.122], [8.29, 0.1, 11.185], [8.919, 4.444, 6.811], [8.658, 4.427, 8.43], [4.135, 9.626, 8.635], [7.326, 4.358, 9.346], [5.39, 9.084, 9.4], [7.516, 9.82, 16.092], [6.092, 4.233, 8.308], [2.029, 9.646, 12.035], [2.488, 2.455, 6.828], [8.942, 10.105, 8.188], [6.124, 3.7, 6.764], [1.508, 7.546, 6.049], [8.492, 1.073, 5.277], [7.118, 5.653, 10.275], [8.648, 0.301, 9.617], [9.56, 6.574, 10.141], [3.309, 4.565, 8.294], [6.03, 0.002, 5.176], [0.724, 1.404, 5.199], [4.356, 3.207, 10.526], [3.593, 3.236, 21.797], [5.343, 4.352, 22.078], [0.097, 5.763, 21.596], [5.337, 5.723, 23.547], [1.894, 7.039, 19.578], [7.22, 0.586, 19.494], [6.89, 6.203, 19.39], [7.096, 1.77, 23.188], [7.094, 0.513, 21.606], [5.148, 6.499, 16.026], [1.842, 0.473, 23.56], [5.325, 3.588, 17.948], [7.091, 8.487, 21.789], [4.88, 7.069, 19.041], [1.821, 9.78, 19.989], [7.73, 10.316, 17.668], [1.793, 8.565, 18.288], [3.555, 0.52, 19.472], [0.059, 5.9, 19.393], [1.852, 3.203, 18.202], [3.582, 5.763, 21.596], [8.699, 3.285, 18.399], [8.847, 4.351, 22.081], [8.84, 5.726, 23.548], [10.434, 2.136, 18.145], [5.271, 4.638, 19.908], [8.849, 0.474, 23.558], [5.344, 0.474, 23.561], [5.341, 9.604, 22.088], [3.472, 5.756, 19.526], [3.59, 0.512, 21.604], [5.414, 10.264, 19.952], [0.096, 3.236, 21.799], [3.587, 7.014, 23.182], [1.844, 4.354, 22.085], [0.076, 0.701, 19.537], [0.095, 0.514, 21.6], [0.09, 8.488, 21.792], [5.347, 2.916, 23.607], [1.836, 8.167, 23.611], [9.005, 4.522, 19.962], [3.573, 9.662, 18.042], [1.84, 1.72, 19.607], [3.595, 1.767, 23.188], [2.819, 7.651, 16.84], [6.782, 2.26, 18.452], [0.418, 7.544, 12.759], [1.846, 2.916, 23.615], [5.342, 8.164, 23.61], [0.084, 7.384, 17.831], [6.966, 7.753, 18.071], [7.089, 7.017, 23.177], [0.134, 4.626, 17.832], [7.086, 5.762, 21.592], [4.883, 8.021, 17.174], [8.842, 9.604, 22.084], [0.096, 1.765, 23.188], [8.806, 1.788, 19.852], [7.975, 0.534, 15.145], [8.883, 8.486, 18.169], [7.098, 3.237, 21.794], [8.837, 8.166, 23.608], [8.612, 8.604, 16.072], [1.775, 4.518, 19.944], [1.84, 9.604, 22.085], [3.589, 8.487, 21.798], [0.206, 9.938, 17.897], [3.98, 2.162, 18.423], [1.84, 5.724, 23.558], [8.845, 2.917, 23.614], [8.846, 9.735, 19.904], [0.09, 7.018, 23.181], [8.328, 6.776, 12.396], [10.462, 1.175, 16.048], [7.126, 4.803, 18.038], [1.807, 5.154, 14.466], [8.745, 3.068, 16.331], [3.452, 4.637, 17.832], [1.631, 2.77, 16.327], [6.02, 9.217, 15.885], [0.831, 7.802, 15.274], [0.02, 4.288, 15.366], [0.69, 10.102, 14.813], [1.496, 3.67, 12.462], [5.42, 3.441, 15.98], [7.139, 2.566, 14.931], [3.89, 4.875, 14.928], [8.8, 6.99, 19.579], [0.166, 0.474, 12.932], [6.935, 7.025, 14.488], [0.097, 2.389, 14.099]]}, "run_times": ["melt and quench of 2 cells with the learned potential PET-MAD, 64 runs (163 atoms): 2,127 to 6,183 s each on 4 vCPUs (AMD EPYC, Intel Xeon).", "r²SCAN relaxation in VASP, 128 runs (163 atoms): 764 to 6,133 s each on 16 vCPUs (AMD EPYC, Intel Xeon).", "HSE06 single point in VASP, 4 runs (163 atoms): 1,410 to 1,821 s each on 16 vCPUs (AMD EPYC, Intel Xeon)."]}